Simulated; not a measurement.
{"formula": "NaRhZrO4", "space_group": "Imma", "property": "point defect", "of": {"defect": "Er on Na's site"}, "method": {"name": "r²SCAN supercell at one k-point, searched from several starting structures in PBEsol, corrected for its size, and set against HSE06's band edges, with the 4f electrons of Er held in the core, as many as Er³⁺ has", "program": "VASP 6.6.1, with our DFT code for the band edges and the permittivity, and pydefect 0.10.1 for the correction", "known_error": "This sort of defect wasn't checked systematically, but donors' levels deeper than 0.1 eV were 0.4 eV from measured ones on average, and anion vacancies' 0.6 eV; any level at which the 4f shell of Er gains or loses an electron is missing, and so is any charge that needs one; formation energies were 0.5 eV off for Schottky and Frenkel pairs, nearly all in halides, and a like calculation of neutral oxygen vacancies was 0.8 eV off."}, "notes": ["Charges from +2 to −4 were calculated, in a supercell of 84 atoms whose images lie 10.7 Å apart. There, at one mean-value k-point, away from Γ, VASP relaxed 33 defect structures with PBEsol, and then, with r²SCAN, the best at each charge that the defect held. A relaxation stops, often at its first step in the second functional, once it is predicted to gain under 4 meV more in the first or 8 meV in the second, and that gain is counted. One that runs out of steps may have up to 50 meV left. The size correction (after Kumagai and Oba) uses a static permittivity of 17 to 20 by axis.", "Each charge's spin was chosen at a k-point that splits degenerate levels, and in PBEsol unless another came close there, so a higher one may be the true one. Only the nearest neighbours are listed, so longer bonds may be left out. In such a compound of Rh, HSE06's gap may be too wide as well as too narrow, and the levels' depths err with it. The edges' error also passes into the formation energies of charged states, and of those with a shallow or localised carrier.", "The remaining notes are on the crystal's structure and ground state.", "In our tests on compounds of Rh, Ir, Pd, Pt or Au with oxygen or a halogen, the gap in r²SCAN was typically 30 to 50% narrower than HSE06's, which may itself be too wide."], "caution": "Some of these results are doubtful; see the notes after them.", "structure": {"cell": {"a": 6.469, "b": 6.528, "c": 8.451}, "sites": [["Na", "4e", 0, 0.25, 0.6178], ["Rh", "4c", 0.25, 0.25, 0.25], ["Zr", "4a", 0, 0, 0], ["O", "8h", 0, 0.0485, 0.2469], ["O", "8i", 0.2067, 0.25, 0.0043]], "relaxed_in": "r²SCAN", "starting_structure": "a calculated one from the Alexandria database"}, "values": {"host_band_gap_eV": 3.08, "stable_charges": [2, 0], "further_charges_may_be_stable": true, "transition_levels": [{"charges": "+2/0", "above_valence_band_eV": 1.48, "below_conduction_band_eV": 1.6}], "formation_energy_with_fermi_level_at_valence_band_top_eV": {"+2": -1.18, "+1": 0.72, "0": 1.77}, "formation_energy_with_fermi_level_in_mid_gap_eV": 1.77, "growth_for_these_energies": {"favours_the_defect": "most", "chemical_potentials_from_elements_at_0_K_eV": {"Er": -7.71, "Na": -2.23}, "in_equilibrium_with": ["the phases into which the crystal would decompose, in its place", "elemental Rh", "solid ZrO₂ from the Materials Project", "solid NaRhO₂ from the Materials Project", "solid ErRhO₃ from the Materials Project", "solid Er₄Zr₃O₁₂ from the Materials Project"]}}, "ground_state": {"method": "r²SCAN", "program": "our DFT code", "energy_above_hull_meV_per_atom": 107, "magnetic_order": "none"}, "notes_on_the_results": {"notes": ["Aligned by the mean electrostatic potential, HSE06's valence-band top lies 1.02 eV below r²SCAN's, and its conduction-band bottom 0.56 eV above r²SCAN's, whose gap is 1.50 eV with the supercell's settings. Unless it is said below, a deep level stays put while those edges move, so its depth changes by that edge's shift.", "The level (+2/0) takes more than one electron at once (negative U), and there the charge +1 lies 0.43 eV higher.", "At a charge of +2, it has 4 O at 2.11 to 2.16 Å, where Na had 4 O at 2.16 to 2.26 Å. At a charge of 0, it has 5 O at 2.11 to 2.21 Å, where Na had 4 O at 2.16 to 2.26 Å, and one O atom has moved 1.2 Å towards the defect's site. At a charge of −2, it has 5 O at 2.14 to 2.20 Å, where Na had 4 O at 2.16 to 2.26 Å, and 2 O atoms have moved 1.0 to 1.1 Å off their sites. At a charge of −3, with one unpaired electron and 79% of the atoms' spin on one Rh, it has 5 O at 2.14 to 2.19 Å, where Na had 4 O at 2.16 to 2.26 Å, and 2 O atoms have moved 1.0 to 1.1 Å off their sites. At a charge of −4, with two unpaired electrons and 81% of the atoms' spin on one Rh, it has 5 O at 2.14 to 2.19 Å, where Na had 4 O at 2.16 to 2.26 Å, and 2 O atoms have moved 1.0 to 1.1 Å off their sites.", "These energies put the crystal 107 meV per atom above its competing phases of other formulas, so it is taken as level with them, which narrows the chemical potentials' range or fixes them.", "The following capture's numbers are only for information, and aren't settled, since the energy of one of its two charges isn't. At a charge of −2 the defect can capture a hole from the valence-band top, which frees 1.83 eV. Its luminescence isn't settled, since with the atoms held the charge of −1 didn't stay on the defect, so these numbers are only for information. The atoms then move, by 12.7 amu^½ Å in mass-weighted distance, and give 0.77 eV to phonons, so the emission peaks at 1.06 eV. Of that relaxation, 0.22 eV is the correction for the cell's size, mostly for the ions' polarisation beyond it. The motion and its forces are only those within the cell. By the forces that set off that motion, the phonons' mean energy is 24 meV, and so the Huang–Rhys factor is 32. That makes the band 0.32 eV wide at half its height in the cold, and 0.48 eV at 300 K. The two states' parabolas cross 0.37 eV up, which is the classical barrier to capture without light. Any error in HSE06's gap passes into these energies. This capture is at the level (−1/−2), 1.83 eV above the valence-band top and 1.25 eV below the conduction-band bottom. That isn't among the levels above, since the state at a charge of −1 misses being stable by 0.12 eV where it comes nearest. In that state, with one unpaired electron and 79% of the atoms' spin on one Rh, it has 5 O at 2.12 to 2.22 Å, where Na had 4 O at 2.16 to 2.26 Å, and one O atom has moved 1.2 Å towards the defect's site.", "At a charge of −4 at least one starting structure didn't settle, or rearranged the whole cell, and is left out. The 4f electrons of Er are held in the core, so any band edge, level or trapping that they would bring is left out.", "At a charge of −4, but for the move of the conduction-band bottom to HSE06's, electrons are bound hardly more deeply than in the perfect crystal, if at all, and may lie on the host. So that charge isn't counted. At a charge of −2, but for the move of the conduction-band bottom to HSE06's, electrons are bound hardly more deeply than in the perfect crystal, if at all, and may lie on the host. So that charge isn't counted. Whether a charge more negative than 0 is stable isn't known, since that turns on an energy that this method can't give.", "These numbers aren't settled, and are only for information. With the Fermi level at the valence-band top, the formation energy came out at 3.84 eV at a charge of −1, 5.67 eV at −2, 8.03 eV at −3 and 10.57 eV at −4. Counted from the valence-band top, the runs put the level (0/−2) at 1.95 eV, the level (−2/−3) at 2.36 eV and the level (−3/−4) at 2.54 eV.", "O₂ is taken as no richer than at 1000 K and 1 bar, and all else is at 0 K. With the Fermi level less than 0.59 eV above the valence-band top its energy is below zero, so it would form until it had pushed the Fermi level back. No growth is in equilibrium with so unstable a crystal. Its own atoms' chemical potentials are on average 0.11 eV higher than those that are used, and one element's may be many times that, which would shift the formation energies, but not the levels."]}, "run_times": {"this_property": ["Our DFT code, r²SCAN single point (14 atoms, 4×4×4 k-mesh): 6 s on 4 vCPUs (Intel Xeon).", "Our DFT code, HSE06 single point with band energies (14 atoms, 4×4×4 k-mesh, bands at 4 k-points): 80 s on 16 vCPUs (Intel Xeon).", "Our DFT code, r²SCAN single point with band energies (14 atoms, 5×5×5 k-mesh, bands at 4 k-points): 10 s on 4 vCPUs (Intel Xeon).", "Our DFT code, r²SCAN DFPT Γ-point phonons, permittivity and Born charges with their ground state (14 atoms, 96 k-points, further k-points of its own for the field's response): 65 s on 16 vCPUs (Intel Xeon).", "pydefect, finite-size charge corrections, 35 runs: 2 to 6 s each on 4 vCPUs, summing to 1.7 min.", "Its runs, timed or not, include those on the perfect crystal, and any on an element, but not those behind its hull of competing phases."]}}